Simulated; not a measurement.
{"material": "PdCu₃ on O-terminated diamond(001)", "family": "contacts to diamond", "design": {"semiconductor": "diamond", "face": "(001)", "contact": "PdCu3", "termination": "O"}, "name": "PdCu₃ on O-terminated diamond(001)", "semiconductor": "diamond", "semiconductor_face": "(001)", "contact": "PdCu3", "contact_structure": "relaxed from COD 5910109", "contact_space_group": "Pm-3m", "spin": "none, so any magnetic order is left out", "terminating_element": "O", "segregated_element": null, "method": "Periodic cells of alternating semiconductor and contact, each with two interfaces and its own orientation of the contact, which takes the strain. The learned potential PET-MAD chose each cell's endings and arrangement. Our DFT code then relaxed all but the semiconductor's middle in r²SCAN (PAW, 480 eV). A barrier joins r²SCAN's Fermi level to the bulk's HSE06 band edges through the electrostatic potential in that middle, with spin–orbit coupling in the valence edge. It and the interface energy are means of the cell's two interfaces. The interface energy is against the bulk semiconductor and the strained contact, whose strain energy is the learned potential's, at the chemical potentials given, which are in the middle of any range that is left free, and against the pure element for any added atoms. That with no reservoir has each cell at the potentials that favour it least, of those that the two crystals allow. A relaxation has settled once its forces are under 0.12 eV/Å and the next step promises under 0.03 eV, or once they are under 0.35 eV/Å and two steps have gained under 0.03 eV.", "check_against_measurements": {"summary": "This method failed its comparison with measurements on such contacts. Against published hole barriers of 38 contacts on bare or terminated diamond, it was 0.62 eV off (root mean square), and 0.31 eV too high on average. The difference between two contacts or terminations was 0.66 eV off, which ties with the 0.67 eV of predicting none. Compounds and interface energies are unchecked. That comparison came before terminated faces were made to keep their order, and a rerun of most of those cases was no better. The calculated gap is 5.30 eV, against a measured 5.47 (as quoted by Baumann and Nemanich, Journal of Applied Physics 83, 2072, 1998). So these values are this method's, and aren't known to be a real contact's.", "properties": {}}, "notes": ["the interface energy includes the added atoms' binding, against their own gas or crystal, so it can be negative", "every interface is clean and at 0 K; the search lets the outer 3 to 4 Å of each crystal mix, which for a reactive metal can take up most or all of the contact, as that may be only 11 Å thick", "the search is short and can miss the lowest arrangement, and the barriers have no image lowering or band bending", "the k-mesh is shifted to leave out the zone's centre, so states at a band's very edge aren't sampled; a negative barrier means that the Fermi level lies in the band, and its size is rough", "VASP supplied the band edges' small steps from the k-mesh to the true extrema, and the spin–orbit shift", "each face has one terminating atom for each of its outer atoms, and the search favoured arrangements that keep that layer on it under the contact"], "electron_barrier_eV": 3.29, "hole_barrier_eV": 2.0, "hse06_band_gap_eV": 5.3, "interface_energy_J_per_m2": -0.69, "interface_energy_with_no_reservoir_J_per_m2": -0.62, "values_are": "means over the cells", "cells_without_a_result": 0, "barrier_standard_error_eV": 0.37, "barrier_standard_error_is": "from the 0.52 eV by which such a contact's cells usually scatter", "chemical_potentials_against_the_elements_eV": {"C": 0.0, "Pd": -0.2, "Cu": -0.07}, "cells": [{"contact_face": "(100)", "contact_strains_percent": [-3.1, -3.1], "area_angstrom2": 25.4, "formula": "C88Cu22O8Pd6", "electron_barrier_eV": 3.54, "hole_barrier_eV": 1.76, "interface_energy_J_per_m2": -0.84, "k_mesh": [6, 6, 1], "largest_force_eV_per_angstrom": 0.309, "relaxation_settled": true, "thickest_mixed_layer_angstrom": 0.0, "contact_atoms": 28, "contact_atoms_over_3.6_angstrom_from_the_semiconductors": 20, "structure_from_the_learned_potential": {"lattice_angstrom": [[5.035, 0.0, 0.0], [0.0, 5.035, 0.0], [2.482, -1.279, 35.676]], "species": ["Cu", "Pd", "Cu", "Pd", "Cu", "Cu", "Cu", "Cu", "O", "O", "O", "O", "C", "C", "C", "C", "C", "C", "C", "C", "C", "C", "C", "C", "C", "C", "C", "C", "C", "C", "C", "C", "C", "C", "C", "C", "C", "C", "C", "C", "C", "C", "C", "C", "C", "C", "C", "C", "C", "C", "C", "C", "C", "C", "C", "C", "C", "C", "C", "C", "C", "C", "C", "C", "C", "C", "C", "C", "C", "C", "C", "C", "C", "C", "C", "C", "C", "C", "C", "C", "C", "C", "C", "C", "C", "C", "C", "C", "C", "C", "C", "C", "C", "C", "C", "C", "C", "C", "C", "C", "O", "O", "O", "O", "Cu", "Cu", "Cu", "Cu", "Pd", "Pd", "Cu", "Cu", "Cu", "Cu", "Cu", "Cu", "Pd", "Pd", "Cu", "Cu", "Cu", "Cu", "Cu", "Cu"], "cartesian_positions_angstrom": [[3.808, 2.228, -13.622], [1.294, 2.189, -13.612], [1.274, 4.72, -13.602], [3.779, 4.754, -13.592], [0.08, 3.605, -11.765], [2.602, 3.288, -11.718], [4.984, 1.113, -11.676], [2.458, 0.704, -11.611], [1.234, 1.318, -10.169], [3.76, 1.294, -10.145], [0.016, 3.785, -9.692], [2.535, 3.781, -9.66], [0.86, 1.262, -8.892], [4.175, 1.26, -8.882], [3.795, 3.776, -8.845], [1.245, 3.775, -8.842], [3.821, 2.514, -8.012], [1.22, 2.509, -8.011], [3.815, 5.039, -8.018], [1.224, 0.007, -8.022], [2.522, 2.486, -7.152], [2.518, 0.022, -7.157], [5.036, 2.541, -7.077], [5.037, 5.02, -7.088], [2.517, 3.773, -6.261], [2.516, 1.255, -6.236], [0.002, 1.26, -6.209], [5.037, 3.782, -6.202], [3.768, 3.777, -5.346], [1.267, 3.776, -5.345], [3.775, 1.26, -5.336], [1.262, 1.26, -5.331], [1.264, 2.524, -4.449], [3.771, 2.523, -4.449], [3.772, -0.004, -4.45], [1.263, 5.03, -4.451], [2.518, 2.518, -3.561], [2.518, 0.0, -3.561], [0.0, 2.518, -3.561], [0.0, 0.0, -3.561], [2.518, 3.777, -2.67], [2.518, 1.259, -2.67], [0.0, 3.777, -2.67], [0.0, 1.259, -2.67], [3.777, 1.259, -1.78], [3.777, 3.777, -1.78], [1.259, 1.259, -1.78], [1.259, 3.777, -1.78], [3.777, 2.518, -0.89], [3.777, 5.036, -0.89], [1.259, 2.518, -0.89], [1.259, 5.036, -0.89], [0.0, 0.0, 0.0], [0.0, 2.518, 0.0], [2.518, 0.0, 0.0], [2.518, 2.518, 0.0], [0.0, 1.259, 0.89], [0.0, 3.777, 0.89], [2.518, 1.259, 0.89], [2.518, 3.777, 0.89], [1.259, 3.777, 1.78], [1.259, 1.259, 1.78], [3.777, 3.777, 1.78], [3.777, 1.259, 1.78], [1.259, 0.0, 2.67], [1.259, 2.518, 2.67], [3.777, 0.0, 2.67], [3.777, 2.518, 2.67], [2.518, 2.518, 3.561], [2.518, 0.0, 3.561], [5.036, 2.518, 3.561], [5.036, 0.0, 3.561], [2.509, 3.776, 4.448], [2.512, 1.259, 4.448], [5.031, 3.778, 4.449], [-0.005, 1.257, 4.451], [3.765, 3.776, 5.335], [1.257, 3.772, 5.34], [1.258, 1.256, 5.341], [3.766, 1.265, 5.338], [3.766, 5.038, 6.221], [1.26, 2.515, 6.23], [3.764, 2.52, 6.227], [1.254, 5.03, 6.228], [5.027, 2.521, 7.089], [5.025, 5.042, 7.102], [2.512, -0.001, 7.128], [2.515, 2.52, 7.146], [5.03, 1.285, 7.974], [5.035, 3.76, 7.972], [2.518, 1.232, 8.04], [2.52, 3.805, 8.045], [1.218, 1.256, 8.896], [3.811, 1.249, 8.907], [1.222, 3.788, 8.9], [3.815, 3.787, 8.908], [3.787, 2.519, 9.725], [1.237, 2.522, 9.726], [0.87, 5.039, 9.775], [4.188, 0.004, 9.784], [2.51, 2.522, 10.542], [5.028, 2.532, 10.572], [1.292, 0.044, 11.04], [3.805, 0.065, 11.063], [2.586, 4.442, 12.49], [0.058, 4.877, 12.562], [2.43, 1.991, 12.598], [4.953, 2.334, 12.651], [1.262, 3.476, 14.476], [3.744, 0.908, 14.497], [3.766, 3.439, 14.495], [1.228, 0.95, 14.516], [5.024, 4.707, 16.383], [2.494, 2.19, 16.387], [5.012, 2.199, 16.381], [2.503, 4.705, 16.393], [3.762, 0.933, 18.282], [1.244, 3.448, 18.282], [1.243, 0.932, 18.282], [3.761, 3.45, 18.282], [5.016, 4.705, 20.171], [2.507, 2.198, 20.182], [5.024, 2.192, 20.176], [2.496, 4.708, 20.181]]}, "structure_relaxed_in_r2scan": {"lattice_angstrom": [[5.035, 0.0, 0.0], [0.0, 5.035, 0.0], [2.446, -1.239, 35.723]], "species": ["Cu", "Pd", "Cu", "Pd", "Cu", "Cu", "Cu", "Cu", "O", "O", "O", "O", "C", "C", "C", "C", "C", "C", "C", "C", "C", "C", "C", "C", "C", "C", "C", "C", "C", "C", "C", "C", "C", "C", "C", "C", "C", "C", "C", "C", "C", "C", "C", "C", "C", "C", "C", "C", "C", "C", "C", "C", "C", "C", "C", "C", "C", "C", "C", "C", "C", "C", "C", "C", "C", "C", "C", "C", "C", "C", "C", "C", "C", "C", "C", "C", "C", "C", "C", "C", "C", "C", "C", "C", "C", "C", "C", "C", "C", "C", "C", "C", "C", "C", "C", "C", "C", "C", "C", "C", "O", "O", "O", "O", "Cu", "Cu", "Cu", "Cu", "Pd", "Pd", "Cu", "Cu", "Cu", "Cu", "Cu", "Cu", "Pd", "Pd", "Cu", "Cu", "Cu", "Cu", "Cu", "Cu"], "cartesian_positions_angstrom": [[3.826, 2.143, -13.612], [1.311, 2.103, -13.607], [1.288, 4.634, -13.59], [3.798, 4.672, -13.588], [0.09, 3.465, -11.767], [2.611, 3.252, -11.722], [5.007, 0.963, -11.672], [2.476, 0.694, -11.645], [1.247, 1.309, -10.167], [3.763, 1.306, -10.16], [0.006, 3.783, -9.702], [2.527, 3.782, -9.665], [0.851, 1.263, -8.897], [4.178, 1.261, -8.895], [3.79, 3.778, -8.845], [1.242, 3.776, -8.846], [3.818, 2.51, -8.019], [1.22, 2.509, -8.02], [3.816, 5.046, -8.02], [1.223, 0.01, -8.025], [2.519, 2.495, -7.16], [2.517, 0.018, -7.161], [5.036, 2.547, -7.082], [5.038, 5.01, -7.085], [2.52, 3.775, -6.254], [2.52, 1.257, -6.252], [0.002, 1.26, -6.223], [5.038, 3.779, -6.196], [3.772, 3.78, -5.336], [1.268, 3.777, -5.336], [3.776, 1.26, -5.345], [1.264, 1.262, -5.345], [1.265, 2.518, -4.45], [3.771, 2.518, -4.452], [3.771, 0.004, -4.449], [1.265, 5.039, -4.452], [2.518, 2.518, -3.561], [2.518, 0.0, -3.561], [0.0, 2.518, -3.561], [0.0, 0.0, -3.561], [2.518, 3.777, -2.67], [2.518, 1.259, -2.67], [0.0, 3.777, -2.67], [0.0, 1.259, -2.67], [3.777, 1.259, -1.78], [3.777, 3.777, -1.78], [1.259, 1.259, -1.78], [1.259, 3.777, -1.78], [3.777, 2.518, -0.89], [3.777, 5.036, -0.89], [1.259, 2.518, -0.89], [1.259, 5.036, -0.89], [0.0, 0.0, 0.0], [0.0, 2.518, 0.0], [2.518, 0.0, 0.0], [2.518, 2.518, 0.0], [0.0, 1.259, 0.89], [0.0, 3.777, 0.89], [2.518, 1.259, 0.89], [2.518, 3.777, 0.89], [1.259, 3.777, 1.78], [1.259, 1.259, 1.78], [3.777, 3.777, 1.78], [3.777, 1.259, 1.78], [1.259, 0.0, 2.67], [1.259, 2.518, 2.67], [3.777, 0.0, 2.67], [3.777, 2.518, 2.67], [2.518, 2.518, 3.561], [2.518, 0.0, 3.561], [5.036, 2.518, 3.561], [5.036, 0.0, 3.561], [2.518, 3.778, 4.449], [2.52, 1.258, 4.45], [5.034, 3.776, 4.451], [-0.004, 1.258, 4.451], [3.771, 3.781, 5.341], [1.263, 3.778, 5.338], [1.262, 1.256, 5.337], [3.771, 1.262, 5.344], [3.772, 5.038, 6.234], [1.262, 2.517, 6.223], [3.764, 2.522, 6.229], [1.265, 5.034, 6.23], [5.031, 2.522, 7.086], [5.038, 5.04, 7.108], [2.517, 0.005, 7.141], [2.511, 2.526, 7.147], [5.03, 1.289, 7.97], [5.036, 3.755, 7.972], [2.522, 1.243, 8.049], [2.524, 3.805, 8.052], [1.219, 1.254, 8.9], [3.816, 1.257, 8.913], [1.223, 3.792, 8.905], [3.818, 3.794, 8.914], [3.785, 2.526, 9.734], [1.24, 2.522, 9.727], [0.866, 5.042, 9.783], [4.194, 0.01, 9.786], [2.501, 2.528, 10.552], [5.024, 2.53, 10.585], [1.281, 0.054, 11.049], [3.79, 0.058, 11.055], [2.57, 4.469, 12.531], [0.037, 4.753, 12.56], [2.426, 1.992, 12.606], [4.947, 2.22, 12.654], [1.248, 3.423, 14.474], [3.731, 0.856, 14.494], [3.758, 3.387, 14.479], [1.216, 0.894, 14.501], [5.008, 4.657, 16.398], [2.488, 2.146, 16.388], [5.005, 2.145, 16.384], [2.487, 4.66, 16.407], [3.747, 0.892, 18.305], [1.229, 3.397, 18.306], [1.229, 0.886, 18.305], [3.747, 3.406, 18.305], [5.005, 4.664, 20.204], [2.487, 2.15, 20.226], [5.004, 2.15, 20.223], [2.484, 4.661, 20.212]]}}, {"contact_face": "(110)", "contact_strains_percent": [2.8, -3.1], "area_angstrom2": 38.0, "formula": "C120Cu34O12Pd10", "electron_barrier_eV": 3.05, "hole_barrier_eV": 2.24, "interface_energy_J_per_m2": -0.54, "k_mesh": [6, 4, 1], "largest_force_eV_per_angstrom": 0.316, "relaxation_settled": true, "thickest_mixed_layer_angstrom": 0.0, "contact_atoms": 44, "contact_atoms_over_3.6_angstrom_from_the_semiconductors": 36, "structure_from_the_learned_potential": {"lattice_angstrom": [[5.035, 0.0, 0.0], [0.0, 7.553, 0.0], [1.18, 2.676, 35.146]], "species": ["Cu", "Cu", "Cu", "Cu", "Pd", "Pd", "Cu", "Cu", "Cu", "Cu", "Cu", "Cu", "O", "O", "O", "O", "O", "O", "C", "C", "C", "C", "C", "C", "C", "C", "C", "C", "C", "C", "C", "C", "C", "C", "C", "C", "C", "C", "C", "C", "C", "C", "C", "C", "C", "C", "C", "C", "C", "C", "C", "C", "C", "C", "C", "C", "C", "C", "C", "C", "C", "C", "C", "C", "C", "C", "C", "C", "C", "C", "C", "C", "C", "C", "C", "C", "C", "C", "C", "C", "C", "C", "C", "C", "C", "C", "C", "C", "C", "C", "C", "C", "C", "C", "C", "C", "C", "C", "C", "C", "C", "C", "C", "C", "C", "C", "C", "C", "C", "C", "C", "C", "C", "C", "C", "C", "C", "C", "C", "C", "C", "C", "C", "C", "C", "C", "C", "C", "C", "C", "C", "C", "C", "C", "C", "C", "C", "C", "O", "O", "O", "O", "O", "O", "Cu", "Cu", "Cu", "Cu", "Cu", "Cu", "Pd", "Pd", "Cu", "Cu", "Cu", "Cu", "Cu", "Cu", "Pd", "Pd", "Cu", "Cu", "Cu", "Cu", "Cu", "Cu", "Pd", "Pd", "Cu", "Cu", "Cu", "Cu", "Cu", "Cu", "Pd", "Pd"], "cartesian_positions_angstrom": [[2.552, 3.064, -14.141], [0.04, 3.052, -14.133], [2.552, 6.821, -14.135], [0.052, 6.831, -14.097], [3.784, 1.148, -12.901], [3.825, 4.953, -12.871], [1.295, 4.925, -12.862], [1.277, 1.145, -12.858], [2.514, 3.022, -11.671], [0.036, 3.002, -11.654], [2.49, 6.846, -11.584], [0.022, 7.08, -11.427], [3.762, 6.244, -10.163], [1.269, 6.221, -10.151], [2.526, 3.8, -9.698], [2.524, 1.231, -9.69], [0.005, 1.21, -9.678], [0.012, 3.809, -9.677], [3.381, 6.285, -8.891], [1.659, 6.281, -8.881], [3.771, 3.784, -8.855], [3.765, 1.236, -8.849], [1.273, 1.24, -8.85], [1.273, 3.782, -8.852], [3.741, 7.534, -8.011], [1.3, 7.535, -8.012], [3.741, 5.038, -8.011], [1.263, 2.51, -8.007], [3.777, 2.512, -8.011], [1.303, 5.032, -8.005], [5.038, 7.518, -7.153], [5.038, 5.058, -7.152], [5.038, 2.512, -7.123], [2.521, 2.512, -7.109], [2.52, 0.015, -7.084], [2.522, 5.002, -7.082], [5.036, 3.78, -6.242], [5.036, 1.244, -6.24], [0.0, 6.288, -6.24], [2.518, 1.257, -6.211], [2.52, 6.285, -6.214], [2.521, 3.763, -6.207], [1.256, 1.255, -5.334], [1.255, 3.774, -5.336], [3.78, 6.291, -5.335], [3.783, 1.254, -5.337], [3.783, 3.772, -5.336], [1.257, 6.291, -5.339], [1.255, -0.008, -4.448], [3.78, -0.003, -4.448], [3.779, 5.03, -4.449], [1.255, 5.034, -4.45], [1.252, 2.516, -4.448], [3.784, 2.512, -4.449], [2.518, 0.0, -3.561], [2.518, 2.518, -3.561], [2.518, 5.036, -3.561], [0.0, 0.0, -3.561], [0.0, 2.518, -3.561], [0.0, 5.036, -3.561], [2.518, 1.259, -2.67], [2.518, 3.777, -2.67], [2.518, 6.294, -2.67], [0.0, 1.259, -2.67], [0.0, 3.777, -2.67], [5.036, 6.294, -2.67], [3.777, 6.294, -1.78], [3.777, 1.259, -1.78], [3.777, 3.777, -1.78], [1.259, 6.294, -1.78], [1.259, 1.259, -1.78], [1.259, 3.777, -1.78], [3.777, 7.553, -0.89], [3.777, 2.518, -0.89], [3.777, 5.036, -0.89], [1.259, 7.553, -0.89], [1.259, 2.518, -0.89], [1.259, 5.036, -0.89], [0.0, 5.036, 0.0], [0.0, 0.0, 0.0], [0.0, 2.518, 0.0], [2.518, 5.036, 0.0], [2.518, 0.0, 0.0], [2.518, 2.518, 0.0], [0.0, 6.294, 0.89], [0.0, 1.259, 0.89], [0.0, 3.777, 0.89], [2.518, 6.294, 0.89], [2.518, 1.259, 0.89], [2.518, 3.777, 0.89], [1.259, 3.777, 1.78], [1.259, 6.294, 1.78], [1.259, 1.259, 1.78], [3.777, 3.777, 1.78], [3.777, 6.294, 1.78], [3.777, 1.259, 1.78], [1.259, 5.036, 2.67], [1.259, 7.553, 2.67], [1.259, 2.518, 2.67], [3.777, 5.036, 2.67], [3.777, 7.553, 2.67], [3.777, 2.518, 2.67], [2.518, 2.518, 3.561], [2.518, 5.036, 3.561], [2.518, 0.0, 3.561], [5.036, 2.518, 3.561], [5.036, 5.036, 3.561], [5.036, 0.0, 3.561], [5.033, 3.772, 4.452], [5.034, 1.259, 4.45], [2.524, 3.769, 4.452], [2.523, 1.262, 4.449], [5.034, 6.297, 4.45], [2.524, 6.297, 4.448], [1.26, 1.272, 5.324], [1.26, 3.778, 5.325], [1.262, 6.298, 5.322], [3.778, 3.783, 5.359], [3.779, 1.251, 5.356], [3.779, 6.295, 5.354], [1.257, 5.021, 6.198], [1.261, 0.027, 6.19], [1.254, 2.522, 6.227], [3.777, 2.515, 6.241], [3.776, 5.065, 6.268], [3.777, 7.524, 6.267], [0.0, 2.521, 7.127], [2.481, 5.048, 7.126], [0.036, 5.047, 7.128], [2.513, 2.519, 7.117], [2.48, 7.545, 7.121], [0.044, 7.55, 7.127], [2.507, 1.248, 7.959], [0.009, 3.794, 7.964], [0.006, 1.252, 7.968], [2.501, 3.79, 7.958], [2.118, 6.298, 7.998], [0.4, 6.296, 8.004], [3.775, 1.217, 8.79], [1.262, 1.229, 8.809], [1.258, 3.792, 8.806], [3.776, 3.81, 8.792], [2.518, 6.371, 9.267], [0.014, 6.347, 9.277], [3.756, 5.48, 10.519], [1.287, 5.725, 10.689], [3.745, 2.0, 10.771], [1.266, 1.985, 10.786], [2.504, 3.869, 11.966], [2.488, 0.086, 11.97], [4.995, 0.061, 11.992], [5.033, 3.865, 12.009], [3.73, 5.735, 13.207], [1.231, 5.744, 13.248], [3.741, 1.963, 13.247], [1.23, 1.953, 13.257], [5.0, 3.849, 14.567], [5.006, 0.063, 14.556], [2.482, 3.848, 14.561], [2.492, 0.061, 14.557], [1.226, 1.954, 15.836], [1.226, 5.735, 15.842], [3.744, 1.956, 15.832], [3.746, 5.733, 15.831], [2.484, 3.844, 17.13], [2.484, 0.068, 17.129], [5.003, 3.844, 17.13], [5.002, 0.068, 17.133], [3.738, 1.955, 18.417], [3.739, 5.735, 18.423], [1.218, 1.957, 18.431], [1.22, 5.733, 18.431], [5.004, 3.84, 19.69], [4.997, 0.072, 19.709], [2.488, 3.841, 19.699], [2.477, 0.074, 19.701]]}, "structure_relaxed_in_r2scan": {"lattice_angstrom": [[5.035, 0.0, 0.0], [0.0, 7.553, 0.0], [1.207, 2.674, 35.221]], "species": ["Cu", "Cu", "Cu", "Cu", "Pd", "Pd", "Cu", "Cu", "Cu", "Cu", "Cu", "Cu", "O", "O", "O", "O", "O", "O", "C", "C", "C", "C", "C", "C", "C", "C", "C", "C", "C", "C", "C", "C", "C", "C", "C", "C", "C", "C", "C", "C", "C", "C", "C", "C", "C", "C", "C", "C", "C", "C", "C", "C", "C", "C", "C", "C", "C", "C", "C", "C", "C", "C", "C", "C", "C", "C", "C", "C", "C", "C", "C", "C", "C", "C", "C", "C", "C", "C", "C", "C", "C", "C", "C", "C", "C", "C", "C", "C", "C", "C", "C", "C", "C", "C", "C", "C", "C", "C", "C", "C", "C", "C", "C", "C", "C", "C", "C", "C", "C", "C", "C", "C", "C", "C", "C", "C", "C", "C", "C", "C", "C", "C", "C", "C", "C", "C", "C", "C", "C", "C", "C", "C", "C", "C", "C", "C", "C", "C", "O", "O", "O", "O", "O", "O", "Cu", "Cu", "Cu", "Cu", "Cu", "Cu", "Pd", "Pd", "Cu", "Cu", "Cu", "Cu", "Cu", "Cu", "Pd", "Pd", "Cu", "Cu", "Cu", "Cu", "Cu", "Cu", "Pd", "Pd", "Cu", "Cu", "Cu", "Cu", "Cu", "Cu", "Pd", "Pd"], "cartesian_positions_angstrom": [[2.53, 3.056, -14.209], [0.017, 3.05, -14.204], [2.528, 6.831, -14.178], [0.026, 6.834, -14.162], [3.778, 1.156, -12.922], [3.793, 4.949, -12.931], [1.271, 4.946, -12.924], [1.265, 1.149, -12.888], [2.496, 3.057, -11.752], [0.03, 3.053, -11.746], [2.491, 6.829, -11.621], [0.022, 6.915, -11.588], [3.765, 6.269, -10.159], [1.26, 6.247, -10.152], [2.515, 3.802, -9.706], [2.518, 1.234, -9.69], [0.0, 1.214, -9.678], [0.003, 3.822, -9.692], [3.373, 6.297, -8.898], [1.658, 6.293, -8.892], [3.771, 3.789, -8.866], [3.771, 1.245, -8.858], [1.266, 1.242, -8.859], [1.263, 3.787, -8.863], [3.736, 7.548, -8.012], [1.296, 7.546, -8.01], [3.739, 5.042, -8.021], [1.263, 2.516, -8.011], [3.772, 2.519, -8.012], [1.3, 5.04, -8.017], [5.034, 7.525, -7.151], [5.037, 5.055, -7.161], [5.035, 2.522, -7.123], [2.518, 2.524, -7.108], [2.517, 0.022, -7.079], [2.52, 5.009, -7.086], [5.035, 3.785, -6.24], [5.035, 1.251, -6.243], [-0.0, 6.289, -6.246], [2.517, 1.266, -6.214], [2.519, 6.291, -6.214], [2.518, 3.774, -6.211], [1.255, 1.26, -5.339], [1.255, 3.776, -5.335], [3.782, 6.295, -5.34], [3.779, 1.259, -5.34], [3.78, 3.775, -5.336], [1.255, 6.296, -5.342], [1.256, 0.001, -4.45], [3.779, 0.001, -4.45], [3.78, 5.037, -4.452], [1.256, 5.038, -4.452], [1.252, 2.516, -4.45], [3.783, 2.515, -4.451], [2.518, 0.0, -3.561], [2.518, 2.518, -3.561], [2.518, 5.036, -3.561], [0.0, 0.0, -3.561], [0.0, 2.518, -3.561], [0.0, 5.036, -3.561], [2.518, 1.259, -2.67], [2.518, 3.777, -2.67], [2.518, 6.294, -2.67], [0.0, 1.259, -2.67], [0.0, 3.777, -2.67], [5.036, 6.294, -2.67], [3.777, 6.294, -1.78], [3.777, 1.259, -1.78], [3.777, 3.777, -1.78], [1.259, 6.294, -1.78], [1.259, 1.259, -1.78], [1.259, 3.777, -1.78], [3.777, 7.553, -0.89], [3.777, 2.518, -0.89], [3.777, 5.036, -0.89], [1.259, 7.553, -0.89], [1.259, 2.518, -0.89], [1.259, 5.036, -0.89], [0.0, 5.036, 0.0], [0.0, 0.0, 0.0], [0.0, 2.518, 0.0], [2.518, 5.036, 0.0], [2.518, 0.0, 0.0], [2.518, 2.518, 0.0], [0.0, 6.294, 0.89], [0.0, 1.259, 0.89], [0.0, 3.777, 0.89], [2.518, 6.294, 0.89], [2.518, 1.259, 0.89], [2.518, 3.777, 0.89], [1.259, 3.777, 1.78], [1.259, 6.294, 1.78], [1.259, 1.259, 1.78], [3.777, 3.777, 1.78], [3.777, 6.294, 1.78], [3.777, 1.259, 1.78], [1.259, 5.036, 2.67], [1.259, 7.553, 2.67], [1.259, 2.518, 2.67], [3.777, 5.036, 2.67], [3.777, 7.553, 2.67], [3.777, 2.518, 2.67], [2.518, 2.518, 3.561], [2.518, 5.036, 3.561], [2.518, 0.0, 3.561], [5.036, 2.518, 3.561], [5.036, 5.036, 3.561], [5.036, 0.0, 3.561], [5.035, 3.776, 4.446], [5.032, 1.26, 4.449], [2.524, 3.776, 4.448], [2.522, 1.261, 4.45], [5.033, 6.296, 4.45], [2.525, 6.296, 4.45], [1.259, 1.264, 5.326], [1.261, 3.777, 5.321], [1.261, 6.292, 5.324], [3.781, 3.781, 5.351], [3.777, 1.247, 5.359], [3.778, 6.29, 5.356], [1.262, 5.012, 6.197], [1.258, 0.025, 6.194], [1.26, 2.521, 6.218], [3.778, 2.516, 6.236], [3.78, 5.057, 6.266], [3.778, 7.524, 6.272], [0.005, 2.516, 7.122], [2.484, 5.041, 7.124], [0.041, 5.041, 7.125], [2.515, 2.513, 7.118], [2.477, 7.538, 7.128], [0.041, 7.538, 7.134], [2.507, 1.242, 7.968], [0.017, 3.79, 7.968], [0.004, 1.244, 7.971], [2.51, 3.787, 7.963], [2.115, 6.29, 8.006], [0.402, 6.287, 8.015], [3.77, 1.214, 8.794], [1.257, 1.226, 8.817], [1.266, 3.796, 8.812], [3.78, 3.811, 8.781], [2.51, 6.333, 9.268], [0.012, 6.313, 9.277], [3.752, 5.65, 10.698], [1.283, 5.735, 10.734], [3.744, 1.958, 10.856], [1.278, 1.955, 10.864], [2.51, 3.862, 11.996], [2.504, 0.066, 12.033], [5.017, 0.062, 12.041], [5.032, 3.855, 12.031], [3.748, 5.73, 13.272], [1.246, 5.733, 13.287], [3.757, 1.961, 13.313], [1.243, 1.956, 13.318], [5.011, 3.853, 14.603], [5.012, 0.059, 14.599], [2.493, 3.85, 14.607], [2.496, 0.058, 14.613], [1.231, 1.955, 15.876], [1.23, 5.732, 15.879], [3.753, 1.955, 15.873], [3.756, 5.73, 15.874], [2.489, 3.842, 17.164], [2.489, 0.066, 17.164], [5.007, 3.842, 17.164], [5.007, 0.066, 17.164], [3.748, 1.953, 18.45], [3.747, 5.73, 18.453], [1.223, 1.954, 18.455], [1.225, 5.73, 18.456], [5.003, 3.832, 19.726], [5.002, 0.073, 19.731], [2.486, 3.834, 19.722], [2.483, 0.073, 19.716]]}}], "notes_on_the_results": {"notes": ["the search could add or remove atoms at the chemical potentials given, as if from a reservoir, and the interface energy includes what that gained; had the two crystals been their only source, with pure elements left over, the same cells would give −0.62 J/m², or less if those elements reacted in turn"]}, "run_times": ["structure search with the learned potential PET-MAD, 2 runs (124 to 176 atoms): 905 to 1,574 s each on 16 vCPUs (AMD EPYC).", "r²SCAN relaxation in our DFT code, 2 runs (124 to 176 atoms): 286 to 296 s each on 16 vCPUs (AMD EPYC).", "r²SCAN single point in our DFT code, 2 runs (124 to 176 atoms): 354 to 868 s each on 16 vCPUs (AMD EPYC)."]}